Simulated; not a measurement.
{"formula": "La3RuBi", "space_group": "P6_3/mmc", "property": "optical response and colour of a metal", "method": {"name": "r²SCAN+rVV10", "program": "dft", "known_error": "In our tests on 21 metals, its reflectance near 633 nm missed the measured one by 4 percentage points in the median, but by 19 to 28 in copper, TiN and AuAl₂, and in an earlier test by 38 in VN."}, "notes": ["The spectrum is that of independent particles, without local fields or spin–orbit coupling. The free electrons' damping isn't calculated, but taken as 0.1 eV. The transitions between bands are smeared by 0.1 eV, and their lifetimes, which would smooth peaks and dips, are left out.", "A reflectance is a flat surface's at normal incidence, and the colour is that of its mirror reflection in daylight. They and ε are means over polarisations. The film is free-standing and has that mean ε, and the sunlight is AM1.5G. The sphere is far smaller than the wavelength, and a value for a range is a mean over photon energy. The dip is the lowest clear local minimum from 390 to 750 nm, and its place is only rough.", "r²SCAN+rVV10 misplaces the f levels of La, so the transitions from or to them are unreliable.", "The lowest plasmon is taken as the first energy at which ε₁ rises through zero with an ε₂ under 2, or under 5 if that zero is sharp. The strongest peak of energy loss can lie far higher. Over 8 eV ε₁ often grazes zero, so the plasmon can be many eV wide, and another zero could have counted. Its energy hasn't been tested against measurement."], "caution": "The crystal's structure or ground state is in some doubt; see the notes after the results.", "structure": {"cell": {"a": 7.548, "c": 6.044}, "sites": [["La", "6h", 0.8221, 0.6442, 0.25], ["Ru", "2a", 0, 0, 0], ["Bi", "2c", "1/3", "2/3", 0.25]], "relaxed_in": "r²SCAN+rVV10", "starting_structure": "a calculated one from the Open Quantum Materials Database"}, "values": {"unscreened_plasma_energy_of_free_electrons_eV": 2.97, "least_unscreened_plasma_energy_over_polarisations_eV": 2.65, "polarisation_of_plasmon_and_onset": "along c", "lowest_plasmon_eV": 10.5, "interband_onset_eV": null, "reflectance_percent": {"450 nm": 52, "550 nm": 51, "633 nm": 52, "650 nm": 52}, "permittivity_at_633_nm": {"ε1": 6.1, "ε2": 22}, "dip_in_reflectance": {"wavelength_nm": 480, "reflectance_percent": 48}, "interband_ε2": {"0.5 eV": 50, "0.75 eV": 28, "1 eV": 16, "1.25 eV": 20, "1.5 eV": 19, "2 eV": 22, "3 eV": 19, "5 eV": 8.1}, "colour_CIELAB": {"L*": 77, "a*": 2, "b*": -1, "C*": 2}, "sunlight_absorbed_by_an_opaque_piece_percent": 47, "daylight_through_a_10_nm_film_percent": 22, "width_of_hyperbolic_range_eV": 0.0, "absorption_of_a_small_sphere_in_water_um2_per_um3": {"400 to 700 nm": 12, "700 to 1350 nm": 5.2}, "mean_interband_ε2_from_800_to_2500_nm": 24}, "ground_state": {"method": "r²SCAN+rVV10", "program": "dft", "energy_above_hull_meV_per_atom": 59, "magnetic_order": "none"}, "notes_on_the_results": {"notes": ["The free electrons' plasma energy is 2.97 eV (2.6 across c and 3.5 along c). The plasmon is given for light polarised along c, where the crystal conducts best. That polarisation's ε₁ first rises through zero at 1.08 eV, but with an ε₂ of 14 that is too damped to count as a plasmon. The lowest zero that is sharp, or has little loss, is the plasmon at 10.50 eV.", "Up to 8 eV, the mean ε₂ of the transitions between bands has a local peak of 24 at 1.8 eV. For light polarised along c, the ε₂ of the transitions between bands is already over 1 at 0.3 eV, the lowest energy that is looked at, so no onset is given. A clear window, in which it stays under 1 just above the plasmon, is looked for only where the plasmon lies under 5 eV.", "At 633 nm, depending on the polarisation, it reflects 50% across c and 56% along c, a contrast of 7 points by the unrounded values.", "The absorption of a small sphere of it in water has no strong, clear peak between 0.5 and 5 eV, but rises to 59 μm² per μm³ by 5 eV. The sphere's plasmon needs ε₁ near −3.5 and a small ε₂.", "From 2.86 eV to 3.55 eV, ε₁ is negative for one polarisation and positive for another, and that is the widest of several such stretches. But to count as hyperbolic it has to be larger in size than ε₂ in both, and no such range is 0.05 eV wide. Within that stretch it comes nearest at 2.96 eV, where ε is −1.8 + 22i across c and 2.3 + 15i along c.", "The remaining notes are on the crystal's structure and ground state.", "The crystal lies 59 meV per atom above another structure of this formula, one built by analogy with a form of La₃RuSb, in space group Pnma."]}, "run_times": {"this_property": ["r²SCAN+rVV10 single point with independent-particle optics (10 atoms, 252 k-points, 229 bands, k·p interpolation between the k-points): 95 s on 4 vCPUs (AMD EPYC)."]}}